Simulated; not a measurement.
{"formula": "MoN2", "space_group": "P6_3/mmc", "property": "band gap", "method": {"name": "HSE06, without phonons or spin–orbit coupling, but for the values that name the coupling", "program": "dft", "known_error": "In our tests on 150 semiconductors to which it gave 1 to 4 eV, HSE06 missed the measured gap by 0.3 eV on average, and was up to about 1 eV too narrow in ionic ones."}, "notes": ["The change that spin–orbit coupling makes to the gap is from HSE06 made self-consistent with it.", "In our tests on 16 gaps under 4 eV, HSE06 with the coupling was 0.2 eV narrower than measured on average, and it can be 1 eV narrower in an ionic crystal."], "values": {"band_gap_eV": 1.58, "gap_type": "direct", "valence_top_at": "H", "conduction_bottom_at": "H", "least_direct_gap_eV": 1.58, "band_gap_with_spin_orbit_eV": 1.51, "least_direct_gap_with_spin_orbit_eV": 1.51}, "structure": {"cell": {"a": 2.912, "c": 7.715}, "sites": [["Mo", "2c", "1/3", "2/3", 0.25], ["N", "4e", 0, 0, 0.0893]], "relaxed_in": "r²SCAN", "starting_structure": "a calculated one from the Open Quantum Materials Database"}, "ground_state": {"method": "r²SCAN", "program": "dft", "energy_above_hull_meV_per_atom": 32, "band_gap_eV": 1.24, "magnetic_order": "none"}, "run_times": {"this_property": ["HSE06 single point (6 atoms, 324 k-points): 8 s on 16 vCPUs (AMD EPYC).", "r²SCAN+SOC single point with band energies (6 atoms, 147 k-points, with a search for the band edges over many further k-points): 5 s on 4 vCPUs (AMD EPYC).", "HSE06+SOC single point (6 atoms, 324 k-points): 35 s on 16 vCPUs (AMD EPYC).", "Together these used 12 vCPU-minutes."]}}